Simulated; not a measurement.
{"formula": "Ba4SrNb3O12", "space_group": "Im-3m", "property": "plasma frequency and Fermi velocity", "method": {"name": "r²SCAN", "program": "The DFT code and BoltzTraP2 26.3.1", "known_error": "In our tests on 28 metals, its plasma frequencies missed the measured ones by 13% in the median and were mostly too high, most of all in the magnets Fe and FeSn, at 1.7 and 2.6 times the measured."}, "notes": ["BoltzTraP2 interpolated the bands from 35 irreducible k-points. The sums over the Fermi surface are at 300 K, without spin–orbit coupling. The plasma frequency is Drude's, unscreened. All electrons are taken to have one mean free path λ, which isn't calculated. Correlations that make electrons heavier are left out.", "These are the figures of the magnetic order that is given, and can change much with that order.", "The remaining notes are on the crystal's structure and ground state.", "Without a U, r²SCAN can turn an insulating oxide or halide with moments into a metal.", "r²SCAN can give a metal moments that are too large, or that the real one lacks, and can choose the wrong order."], "caution": "The crystal's structure or ground state is in some doubt; see the notes after the results.", "values": {"plasma_frequency_eV": 1.57, "rms_fermi_velocity_1e5_m_per_s": 2.34, "resistivity_times_mean_free_path_1e-16_ohm_m2": 48.0, "spin_polarisation_of_current_percent": 90}, "structure": {"cell": {"a": 8.433}, "sites": [["Ba", "8c", 0.25, 0.25, 0.25], ["Sr", "2a", 0, 0, 0], ["Nb", "6b", 0, 0.5, 0.5], ["O", "12d", 0.25, 0, 0.5], ["O", "12e", 0.2742, 0, 0]], "relaxed_in": "r²SCAN", "starting_structure": "a calculated one from the Alexandria database"}, "ground_state": {"method": "r²SCAN", "program": "dft", "energy_above_hull_meV_per_atom": 66, "magnetic_order": "ferromagnetic"}, "notes_on_the_results": {"notes": ["The mean plasma frequency is 1.53 eV for the majority spin and 0.35 eV for the minority spin, which add in squares. In these sums the two spins have 0.23 and 0.03 states per eV and atom, with root-mean-square velocities of 2.40 and 1.64 × 10⁵ m/s. With one relaxation time, the current's spin polarisation is 90%, in favour of the majority spin.", "The remaining notes are on the crystal's structure and ground state.", "The ground state's Fermi level lies about 0.4 eV above a gap of about 2.9 eV, with 1 electron between them for every 20 atoms. A functional without exact exchange, or a high symmetry, can spread out a carrier that the real crystal traps."]}, "run_times": {"this_property": ["r²SCAN single point with band energies, 3 runs (20 atoms, 7×7×7 k-mesh, spin-polarised): from 14 s (bands at 35 k-points) to 40 s (bands at 320 k-points) on 16 vCPUs (AMD EPYC), summing to 71 s.", "BoltzTraP2, band interpolation and Boltzmann transport, 2 runs (20 atoms, 6 bands): 2 s (20 irreducible k-points) and 3 s (35 irreducible k-points) on 4 vCPUs (Intel Xeon).", "Together these used 19 vCPU-minutes."]}}